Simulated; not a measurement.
{"formula": "ZnS", "space_group": "P6_3mc", "property": "surface energy and band edges", "of": {"face": "(2 1 -3 0)", "termination": "ZnS, with Zn2S2 at 0.41 Å beneath it as cut"}, "method": {"name": "r²SCAN on a slab, with HSE06 for the band edges that are marked so", "program": "dft", "known_error": "In our tests on ten faces, ionisation energies were on average 0.4 eV off in HSE06 and 0.8 in r²SCAN, and up to 1.1 and 1.7 too low (MgO), and seven faces' affinities 0.3 and 0.4 eV off on average, and up to 0.9 and 1.2; the surface energy is untested."}, "notes": ["The cut breaks 9.6 Zn–S (2.33 Å) bonds per nm², for the two new faces together.", "The slab is bare and stoichiometric. A learned potential (PET-OMat) chose its cut and starting positions, from which r²SCAN relaxed it, with its middle held. A reconstruction may have been missed.", "The remaining notes are on the crystal's structure and ground state.", "The gap in r²SCAN is typically 20 to 30% too narrow, by our tests."], "values": {"surface_energy_J_per_m2": 0.57, "ionisation_energy_eV": 6.34, "electron_affinity_eV": 3.6, "ionisation_energy_hse06_eV": 6.79, "electron_affinity_hse06_eV": 3.38, "gap_at_face_eV": 2.74, "tensile_surface_stress_averaged_over_directions_N_per_m": 0.1, "outer_atoms_move_out_from_slab_middle_A": {"Zn": -0.51, "S": 0.1}}, "measured": ["Measured on ZnS (phase not stated): electron affinity 3.9 eV (300 K).", "Measured on ZnS (zincblende, F-43m): electron affinity 3.9 eV.", "Measured on ZnS (phase not stated): ionisation energy 7.5 eV (photothreshold).", "Measured on ZnS (phase not stated): ionisation energy 7.5 eV."], "structure": {"cell": {"a": 3.809, "c": 12.466}, "sites": [["Zn", "2a", 0, 0, 0], ["Zn", "2b", "1/3", "2/3", 0.2499], ["S", "2a", 0, 0, 0.1871], ["S", "2b", "1/3", "2/3", 0.4375]], "relaxed_in": "r²SCAN", "starting_structure": "a measured one from the Crystallography Open Database", "slab": {"atoms": 112, "thickness_A": 17.5, "surface_cell": {"a": 10.08, "b": 12.47, "gamma": 90.0}}}, "ground_state": {"method": "r²SCAN", "program": "dft", "energy_above_hull_meV_per_atom": 0, "magnetic_order": "none"}, "notes_on_the_results": {"notes": ["Another cut of this face gives 0.65 J/m²."]}, "run_times": {"this_property": ["The learned potential PET-OMat, first guess at the structure, which DFT may not use (8 atoms): 11 s on 4 vCPUs (AMD EPYC).", "The learned potential PET-OMat, screening and relaxations of candidate slabs, 3 runs (at most 128 atoms): from 53 s (1 face) to 7.0 min (14 faces) on 16 vCPUs (AMD EPYC), summing to 9.1 min.", "r²SCAN relaxation in a fixed cell, 10 runs (cell with vacuum): from 20 s (48 atoms, 6 k-points, 3 steps) to 97 s (112 atoms, 4 k-points, 6 steps) on 16 vCPUs (AMD EPYC), summing to 7.8 min.", "r²SCAN single point, 10 runs (cell with vacuum): from 17 s (72 atoms, 2 k-points) to 62 s (112 atoms, 4 k-points) on 16 vCPUs (AMD EPYC), summing to 5.7 min.", "r²SCAN single point, 8 runs: from 11 s (8 atoms, 96 k-points) to 61 s (32 atoms, 12 k-points, cell with vacuum) on 4 vCPUs (AMD EPYC), summing to 3.7 min.", "r²SCAN single point with band energies, 5 runs (cell with vacuum): from 69 s (48 atoms, 12 k-points, bands at 21 k-points) to 3.5 min (112 atoms, 4 k-points, bands at 12 k-points) on 16 vCPUs (AMD EPYC), summing to 11 min.", "r²SCAN single point with band energies (8 atoms, 72 k-points, bands at 1 k-point): 7 s on 4 vCPUs (AMD EPYC).", "HSE06 single point (8 atoms, 72 k-points): 18 s on 16 vCPUs (Intel Xeon).", "HSE06 single point, 3 runs (cell with vacuum): from 3.9 min to 4.8 min (both of those: 32 atoms, 4 k-points) on 16 vCPUs (AMD EPYC), summing to 14 min.", "HSE06 single point, 2 runs (72 atoms, 2 k-points, cell with vacuum): 24 to 28 min each on 32 vCPUs (AMD EPYC).", "Together these used 41 vCPU-hours.", "These runs were for 5 cuts of its faces together."]}}